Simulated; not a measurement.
{"formula": "CaCo2Zn", "space_group": "R3m", "property": "magnetocrystalline anisotropy and orbital moments", "method": {"name": "r²SCAN with spin–orbit coupling, in the projected form, by second variation, summed by tetrahedra", "program": "dft", "known_error": "On 20 ferromagnetic metals in our tests, given their measured structures and orders, it had the measured easy direction for 16 and the anisotropy constant within a factor of two for 10, but another order can reverse its sign. r²SCAN has no unique form for spins that can tilt. On 60 random magnets with small cells, in the DFT code but with smearing, older PAW data and coarser k-meshes, the spin–orbit part in its multicollinear form, which we trust less, differed from the projected form's by a median of 21%, and had the other sign for 6. In the projected form, second variation came within 10% of self-consistent runs for 56 of the 58 of those that had both."}, "notes": ["The anisotropy is for 0 K, and includes the dipolar energy. We haven't tested the orbital moments against measurements.", "An element's sites are numbered as they come in the structure.", "The remaining notes are on the crystal's structure and ground state.", "r²SCAN puts the magnetic metals Cr, Fe and Co too low in energy beside many of their compounds, so one that has been made can seem unstable, most of all where that element is among its competing phases.", "r²SCAN can give a metal moments that are too large, or that the real one lacks, and can choose the wrong order."], "values": {"anisotropy_constant_MJ_per_m3": -0.54, "anisotropy_energy_meV_per_magnetic_atom": -0.12, "easy_plane_at_right_angles_to": "c", "direction_is_clear_of_the_k_point_error": true, "field_that_turns_it_out_of_the_plane_T": 3.2, "spin_magnetisation_T": 0.42, "orbital_moments_μB": {"spins along c": {"Ca": 0.0, "Co1": 0.064, "Co2": 0.068, "Zn": -0.003}, "spins along a": {"Ca": -0.004, "Co1": 0.066, "Co2": 0.069, "Zn": -0.001}}}, "structure": {"cell": {"a": 4.02, "c": 15.408}, "sites": [["Ca", "3a", 0, 0, 0], ["Co", "3a", 0, 0, 0.1928], ["Co", "3a", 0, 0, 0.5199], ["Zn", "3a", 0, 0, 0.805]], "relaxed_in": "r²SCAN", "starting_structure": "a calculated one from the Alexandria database"}, "ground_state": {"method": "r²SCAN", "program": "dft", "energy_above_hull_meV_per_atom": 110, "magnetic_order": "ferromagnetic"}, "notes_on_the_results": {"notes": ["Spin–orbit coupling is added to the collinear state by second variation. In r²SCAN the spin moments within atomic spheres are Ca −0.09, Co1 1.65, Co2 1.66, Zn −0.05 μB.", "The spins lie in the plane at right angles to c. Along c they cost 0.120 meV per magnetic atom more, so K = −0.54 MJ/m³, to within about 0.07 from the k-points and how they are summed.", "In meV per magnetic atom, the energy along a less that along c is made of −0.062 from spin–orbit coupling in second variation with smearing, −0.030 from removing the smearing and −0.028 from the dipolar fields between the atoms (without a sample's shape). Half the change in each element's spin–orbit energy is Ca −0.001, Co −0.028, Zn −0.032. That splits what two elements cause together equally between them, and would add up to the first part if second order were exact.", "Orbital moments are means over a site's atoms, projected on orthogonalised (Löwdin) atomic orbitals, in second variation, and positive where parallel to the atom's spin.", "As a magnet it has no easy axis, and so no magnetic hardness.", "The dipolar part is summed over the spin density of the run without spin–orbit coupling. It leaves out each atom's field on itself, taking an atom to be all the points that lie nearest to it. With touching spheres as the atoms, it would be −0.031 meV per magnetic atom, in place of −0.028.", "In its projected form, r²SCAN sees the spin density only along the direction that is being tested, so a tilt of the spins away from that direction has no exchange field.", "The finest k-mesh has 18,225 points. The directions' energies are summed on it by tetrahedra, which have no smearing but converge more slowly with the k-mesh. The density, the spin and orbital moments and the elements' shares have a Gaussian smearing of 0.1 eV. The PAW data and the cutoff, of 561 eV, are the defaults of the DFT code."]}, "run_times": {"this_property": ["r²SCAN single point (4 atoms, 675 k-points, spin-polarised): 19 s on 4 vCPUs (Intel Xeon).", "NumPy and SciPy, dipolar sum over the spin density: 2 s on 4 vCPUs (Intel Xeon).", "r²SCAN single point with force-theorem magnetic anisotropy, continued from the converged state, 2 runs (4 atoms, 675 k-points, spin-polarised): 2.9 min (5,400-point k-mesh for the non-self-consistent bands) and 6.1 min (18,225-point k-mesh for the non-self-consistent bands) on 4 vCPUs (Intel Xeon).", "Together these used 37 vCPU-minutes."]}}